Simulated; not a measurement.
{"formula": "ZrCu2Zn", "space_group": "F-43m", "property": "orbital make-up of the electronic states", "method": {"name": "r²SCAN, with Löwdin's projections of the states", "program": "our DFT code", "known_error": "In our tests on 61 crystals, our DFT code and VASP agreed within 0.05 eV on a centre and 1 point on a share nine times in ten, but another choice of orbitals often changes a share by 10 to 60% of itself, and typically moves a centre by 0.1 eV, or by 0.3 for an early metal's d and 0.7 for a metal's p."}, "notes": ["Our DFT code projects the states on free atoms' orbitals, made orthogonal by Löwdin's method, and our own script averages over energy, so counts and shares are approximate.", "A shell's centre is the mean energy of the middle 80% of its filled states, over all its element's atoms, and its marks are the means around their 10% and 90% points. Its count includes its share of the bonds, so a formally empty shell has one too.", "In our tests against measurement (in arXiv:1505.05245 and arXiv:2007.11150), r²SCAN put the d states of Zn and Cd 1.6 to 3.2 eV too high.", "Energies are from the Fermi level, and states are counted down to −12 eV, or −17 for Zr 4d and Zn 3d. A shell may have gaps between its marks, so its centre is a mean and needn't be a level. Weight in a distant band can pull a mark far out, and the centre too.", "Densities of states are of both spins, and are converged to about 5%, except beside narrow peaks and in dips. Those at the Fermi level are averaged over about 0.1 eV, so beside a steep edge they take in its tail.", "The rest of the states lies in shells that aren't named, such as most elements' outer s, or in no orbital, as between the atoms. Most metals' empty p shells aren't projected on, so their neighbours' counts and shares take in part of that weight."], "structure": {"cell": {"a": 6.162}, "sites": [["Zr", "4a", 0, 0, 0], ["Cu", "4b", 0.5, 0.5, 0.5], ["Cu", "4c", 0.25, 0.25, 0.25], ["Zn", "4d", 0.75, 0.75, 0.75]], "relaxed_in": "r²SCAN", "starting_structure": "a calculated one from the Alexandria database"}, "values": {"filled_shells": {"Zr 4d": {"electrons_per_atom": 3.8, "centre_eV": -2.18, "lower_mark_eV": -5.4, "upper_mark_eV": -0.3}, "Cu 3d": {"electrons_per_atom": 9.7, "centre_eV": -3.03, "lower_mark_eV": -3.9, "upper_mark_eV": -2.1}, "Zn 3d": {"electrons_per_atom": 9.9, "centre_eV": -7.51, "lower_mark_eV": -7.6, "upper_mark_eV": -7.4}}, "states_at_the_fermi_level_per_eV_per_atom": 0.34, "mean_states_per_eV_per_atom_in_ranges_from_the_fermi_level": {"−1.5 to 0 eV": 0.58, "−0.3 to 0 eV": 0.42, "0 to 0.3 eV": 0.25, "0 to 1.5 eV": 0.31}, "shares_at_the_fermi_level_percent": {"Zr 4d": 61, "Cu 3d": 16, "Zn 3d": 1, "the rest": 21}, "states_at_the_fermi_level_per_eV_per_atom_of_its_element": {"Zr 4d": 0.84, "Cu 3d": 0.11, "Zn 3d": 0.015}}, "ground_state": {"method": "r²SCAN", "program": "our DFT code", "energy_above_hull_meV_per_atom": 80, "magnetic_order": "none"}, "notes_on_the_results": {"notes": ["Within 1.5 eV of the Fermi level the density of states, per eV and atom and averaged over about 0.1 eV, is highest (1.05) at −0.65 eV. It stays above half of that from −0.88 to −0.38 eV. Within 1.5 eV of the Fermi level it is lowest (0.19) at +0.35 eV.", "The remaining notes are on the crystal's structure and ground state.", "The crystal lies 80 meV per atom above another structure of this formula, a measured one (COD 1524552) in space group Fm-3m."]}, "run_times": {"this_property": ["Our DFT code, r²SCAN single point with density of states (4 atoms, 10×10×10 k-mesh, 18×18×18 k-mesh for the density of states): 25 s on 4 vCPUs (Intel Xeon)."]}}